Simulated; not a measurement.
{"formula": "YPdCuGe2", "space_group": "I-4m2", "property": "electric field gradients and quadrupole couplings", "method": {"name": "r²SCAN", "program": "our DFT code", "known_error": "In our tests on 74 crystals, 83 quadrupole couplings of various elements lay typically 10% from the measured ones, and within 25% four times in five, though small ones can be far off."}, "notes": ["The gradients are for atoms at rest. Vzz is the tensor's principal value of largest size. A coupling is the size of eQVzz/h, for the isotope's tabulated quadrupole moment Q (Stone, IAEA, INDC(NDS)-0833, 2021).", "The gradient at Pd is what is left of large parts that cancel. In our repeats of gradients over 0.3 × 10²¹ V/m² that passed our other checks, our DFT code's and VASP's sizes differed by over a quarter at 3 of 36 sites of Pd and 12 of 55 of Pt."], "caution": "Some of these results are doubtful; see the notes after them.", "structure": {"cell": {"a": 4.108, "c": 10.349}, "sites": [["Y", "2a", 0, 0, 0], ["Pd", "2c", 0, 0.5, 0.25], ["Cu", "2d", 0, 0.5, 0.75], ["Ge", "4e", 0, 0, 0.3823]], "relaxed_in": "r²SCAN", "starting_structure": "a calculated one from the Open Quantum Materials Database"}, "values": {"sites": {"Y": {"Vzz_1e21_V_per_m2": 0.76, "asymmetry": 0.0}, "Pd": {"Vzz_1e21_V_per_m2": -0.21, "asymmetry": 0.0, "isotope": "105Pd", "quadrupole_coupling_size_MHz": 3.37, "highest_NQR_line_MHz": 1.01}, "Cu": {"Vzz_1e21_V_per_m2": 0.44, "asymmetry": 0.0, "Vzz_axis": "along c", "isotope": "63Cu", "quadrupole_coupling_size_MHz": 2.35, "highest_NQR_line_MHz": 1.17}, "Ge": {"Vzz_1e21_V_per_m2": 4.5, "asymmetry": 0.18, "isotope": "73Ge", "quadrupole_coupling_size_MHz": 21.3, "highest_NQR_line_MHz": 3.54}}}, "ground_state": {"method": "r²SCAN", "program": "our DFT code", "energy_above_hull_meV_per_atom": 0, "magnetic_order": "none"}, "notes_on_the_results": {"notes": ["By Löwdin's projections, Cu's d orbitals hold 9.72 electrons, and dxy + dx²−y² − (dxz + dyz)/2 − dz² is +0.02, with z along the axis of Vzz. These counts move charge from anions to cations, so they compare only between sites with like neighbours, and to about 0.03 electron. A positive imbalance makes Vzz more positive, but uneven p orbitals, which aren't counted, often outweigh it.", "At Y, Pd and Ge, a coarser mesh of k-points may change the gradient by up to a quarter, or by 0.04 × 10²¹ V/m² where it is small."]}, "run_times": {"this_property": ["Our DFT code, r²SCAN single point with electric field gradients, 2 runs (5 atoms): 28 s (2,048 k-points) and 57 s (4,608 k-points) on 4 vCPUs (AMD EPYC).", "Our DFT code, r²SCAN single point (5 atoms, 972 k-points): 19 s on 4 vCPUs (AMD EPYC).", "Together these used 6.9 vCPU-minutes."]}}